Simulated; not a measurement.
{"formula": "FeNp2N3", "space_group": "Immm", "property": "electric field gradients and quadrupole couplings", "method": {"name": "r²SCAN", "program": "dft", "known_error": "In our tests on 74 crystals, none a known magnet or with a U, 83 quadrupole couplings lay typically 10% from the measured ones, but small ones can be far off, and in four salts with nearly degenerate d orbitals Fe's Mössbauer splittings were mostly 1.6 to 3 times too large."}, "notes": ["The gradients are for atoms at rest. Vzz is the tensor's principal value of largest size. A coupling is the size of eQVzz/h, for the isotope's tabulated quadrupole moment Q (Stone, IAEA, INDC(NDS)-0833, 2021). A site's number counts its element's sites in the structure's order.", "Spin–orbit coupling is left out, which can move the gradients at and beside Np. In our tests it moved some heavy elements' by next to nothing, and Bi's in Bi₂Se₃ by over half.", "The gradients are those of the magnetic state, whose order, uneven filling of the orbitals or slight distortion can give a site a gradient or an asymmetry that the structure's symmetry forbids. Where it makes a site's atoms differ, the largest is given. An NQR line leaves out the hyperfine field of that order, which would split it.", "The remaining notes are on the crystal's structure and ground state.", "A partly filled 5f shell has several states in r²SCAN, and a calculation can end in one that is up to 0.1 eV per atom above the lowest, with another gap and another ranking of the magnetic orders. In our tests, r²SCAN's volumes for metals with moments on uranium, plutonium or americium ran from 6% too small to 15% too large.", "The ground state's moments on neptunium are the spins alone, without the orbital moments that spin–orbit coupling brings. The real moments on neptunium, and their order, may be quite different, and in many such metals they vanish.", "DFT can miss strong correlation in the 5f bands of neptunium, so the real states at the Fermi level may be quite different.", "r²SCAN can give a metal moments that are too large, or that the real one lacks, and can choose the wrong order.", "r²SCAN puts the magnetic metals Cr, Fe and Co too low in energy beside many of their compounds, so this crystal's energy above the hull may be too high."], "caution": "Some of these results are doubtful; see the notes after them.", "values": {"sites": {"Fe": {"Vzz_1e21_V_per_m2": 0.89, "asymmetry": 0.17}, "Np": {"Vzz_1e21_V_per_m2": null}, "N1": {"Vzz_1e21_V_per_m2": 2.19, "asymmetry": 0.62, "Vzz_axis": "along b (towards a neighbouring Fe)", "isotope": "14N", "quadrupole_coupling_size_MHz": 1.08, "highest_NQR_line_MHz": 0.978}, "N2": {"Vzz_1e21_V_per_m2": 0.66, "asymmetry": 0.94, "Vzz_axis": "along c (towards a neighbouring Fe)", "isotope": "14N", "quadrupole_coupling_size_MHz": 0.326, "highest_NQR_line_MHz": 0.321}}}, "structure": {"cell": {"a": 3.406, "b": 3.74, "c": 12.194}, "sites": [["Fe", "2a", 0, 0, 0], ["Np", "4i", 0, 0, 0.3553], ["N", "2d", 0.5, 0, 0.5], ["N", "4i", 0, 0, 0.1653]], "relaxed_in": "r²SCAN", "starting_structure": "a guess, made by putting other elements into another crystal's structure, and relaxing or resizing it with learned potentials"}, "ground_state": {"method": "r²SCAN", "program": "dft", "energy_above_hull_meV_per_atom": 32, "magnetic_order": "ferrimagnetic"}, "notes_on_the_results": {"notes": ["In 10²¹ V/m², Vzz comes out as −14.2 (asymmetry 0.61) at Np. That isn't given as a value, since the f shell may be partly filled, and this calculation can't be relied on for which of its orbitals are filled.", "By Löwdin's projections, N1's p orbital along the axis of Vzz holds 1.35 electrons, and the two across it 1.39 each on average; N2's p orbital along the axis of Vzz holds 1.34 electrons, and the two across it 1.36 each on average. These counts move charge from anions to cations, so they compare only between sites with like neighbours, and to about 0.03 electron. In our tests an imbalance of under 0.2 electron followed the gradient poorly.", "At Fe, a coarser mesh of k-points may change the gradient by up to a quarter, or by 0.04 × 10²¹ V/m² where it is small.", "Where the asymmetry is near 1, Vzz's sign and axis say little."]}, "run_times": {"this_property": ["r²SCAN single point with electric field gradients, 2 runs (6 atoms, spin-polarised): 39 s (2,688 k-points) and 70 s (5,760 k-points) on 16 vCPUs (AMD EPYC).", "r²SCAN single point (6 atoms, 1,125 k-points, spin-polarised): 64 s on 4 vCPUs (AMD EPYC).", "Together these used 33 vCPU-minutes."]}}